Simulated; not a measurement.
{"formula": "K2CeCuF8", "space_group": "P-1", "property": "band gap", "method": {"name": "HSE06, without phonons or spin–orbit coupling", "program": "dft", "known_error": "In our tests on 44 magnetic insulators of 3d metals, HSE06 missed the measured gap, mostly an edge of absorption, by 0.7 eV on average, and was usually too wide."}, "notes": ["The least direct gap is taken within one spin.", "Excitations within a partly filled d shell can absorb light far below this gap.", "Coordinates of k are in the reciprocal axes of the conventional cell.", "The remaining notes are on the crystal's structure and ground state.", "r²SCAN can choose the wrong magnetic order, or give one to a crystal that really has none."], "caution": "The crystal's structure or ground state is in some doubt; see the notes after the results.", "values": {"band_gap_eV": 3.2, "gap_type": "indirect", "valence_top_at": "zone-boundary point k = (0, 0.5, 0.5)", "conduction_bottom_at": "zone-boundary point k = (0.5, 0, 0.5)", "least_direct_gap_eV": 3.26, "least_direct_gap_at": "zone-boundary point k = (0, 0.5, 0.5)", "sizes_of_the_largest_moments_within_atomic_spheres_μB": {"Cu": 0.8}}, "structure": {"cell": {"a": 4.03, "b": 5.963, "c": 8.025, "alpha": 83.18, "beta": 87.23, "gamma": 87.96}, "sites": [["K", "2i", 0.4704, 0.4553, 0.2753], ["Ce", "1a", 0, 0, 0], ["Cu", "1b", 0, 0, 0.5], ["F", "2i", -0.0001, 0.124, 0.264], ["F", "2i", 0.0315, 0.304, 0.8331], ["F", "2i", 0.3309, 0.7909, 0.458], ["F", "2i", 0.4934, 0.807, 0.962]], "relaxed_in": "r²SCAN", "starting_structure": "a calculated one from the Alexandria database"}, "ground_state": {"method": "r²SCAN", "program": "dft", "energy_above_hull_meV_per_atom": 74, "band_gap_eV": 1.05, "magnetic_order": "ferromagnetic", "kind_of_order_is_decided_in_this_method": false}, "notes_on_the_results": {"notes": ["Both edges belong to the majority spin.", "The remaining notes are on the crystal's structure and ground state.", "The magnetic order is undecided, since the lowest states are too close to rank with confidence."]}, "run_times": {"this_property": ["HSE06 single point with band energies (12 atoms, 40 k-points, bands at 4 k-points, spin-polarised): 2.5 min on 16 vCPUs (Intel Xeon)."]}}